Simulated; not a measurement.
{"formula": "Sc5Co2Zn", "space_group": "I4/mcm", "property": "magnetic ordering temperature, exchange couplings and magnons", "method": {"name": "r²SCAN linear response, with a classical Monte Carlo", "program": "The DFT code and UppASD 6.0.2"}, "notes": ["The spins are turned slightly, with all the electrons free to relax, and the energy is mapped on E = −Σ J e·e over pairs of unit vectors, so a positive J favours parallel spins.", "The response is on a k-mesh of 343 points, with 172 empty bands and a smearing of 0.1 eV.", "The model leaves out anisotropy, which can hold a collinear order against a small gain.", "The Curie–Weiss temperature is much rougher than an ordering temperature, and can have the wrong sign where couplings compete.", "A coupling's neighbours are the number of such pairs that an atom of its first site has, on average.", "The remaining notes are on the crystal's structure and ground state.", "r²SCAN puts the magnetic metals Cr, Fe and Co too low in energy beside many of their compounds, so one that has been made can seem unstable, most of all where that element is among its competing phases."], "caution": "Some of these results are doubtful; see the notes after them.", "values": {"neel_temperature_K": null, "mean_field_temperature_K": null, "curie_weiss_temperature_K": 25, "model_keeps_the_order": false, "magnon_bandwidth_meV": null, "mean_spins_within_spheres_μB": {"Co": 0.64}, "chief_couplings": [{"pair": "Co–Co", "distance_Å": 2.71, "neighbours": 1, "spins": "opposed", "J_meV": 2.44}, {"pair": "Co–Co", "distance_Å": 3.9, "neighbours": 2, "spins": "parallel", "J_meV": 1.25}, {"pair": "Co–Co", "distance_Å": 3.9, "neighbours": 2, "spins": "opposed", "J_meV": -0.38}, {"pair": "Co–Co", "distance_Å": 6.27, "neighbours": 4, "spins": "half opposed", "J_meV": 0.94}, {"pair": "Co–Co", "distance_Å": 6.4, "neighbours": 2, "spins": "opposed", "J_meV": -1.86}, {"pair": "Co–Co", "distance_Å": 7.09, "neighbours": 4, "spins": "parallel", "J_meV": -0.31}, {"pair": "Co–Co", "distance_Å": 7.79, "neighbours": 4, "spins": "parallel", "J_meV": 1.66}, {"pair": "Co–Co", "distance_Å": 7.79, "neighbours": 4, "spins": "parallel", "J_meV": -0.19}, {"pair": "Co–Co", "distance_Å": 10.38, "neighbours": 2, "spins": "opposed", "J_meV": -0.73}]}, "structure": {"cell": {"a": 7.087, "c": 11.939}, "sites": [["Sc", "4c", 0, 0, 0], ["Sc", "16l", 0.1597, 0.6597, 0.1386], ["Co", "8h", 0.3648, 0.8648, 0], ["Zn", "4a", 0, 0, 0.25]], "relaxed_in": "r²SCAN", "starting_structure": "a calculated one from the Alexandria database"}, "ground_state": {"method": "r²SCAN", "program": "dft", "energy_above_hull_meV_per_atom": 74, "magnetic_order": "antiferromagnetic", "kind_of_order_is_decided_in_this_method": false}, "notes_on_the_results": {"notes": ["In this calculation it is a metal.", "All of one atom's couplings add up to: Co +11.7 meV. In such a sum each counts as positive where it favours this order. The model fades them out between 7 and 14 Å, and each sum is of the faded ones, though the chief couplings are given whole. Pairs that the crystal's symmetry relates have different couplings in this order, which no Heisenberg model on a rigid lattice would give. The couplings are therefore averaged, and then add up to: Co +7.51 meV. In the model, parallel spins lie 0.48 meV per spin above this order, with the structure held.", "Cooled in UppASD, the model ends in a spiral or canted state, 2.5 meV per spin below this order. That gain is 39.7% of the cooled state's energy. In that state the Co–Co pairs at 2.71 Å that are opposed in this order have a mean cosine of +1.00, and the Co–Co pairs at 7.79 Å that are parallel in this order have a mean cosine of 0.00. That is for the averaged couplings. With those that were calculated, a small turn lowers this order's energy.", "In a classical Monte Carlo (UppASD) the cooled state orders at 32 K, against 48 K in mean field. Since that state isn't the collinear order that was calculated, neither of its temperatures is given as a value. Couplings from small turns may not hold so far from the calculated order, so they suggest only that turning some spins would lower it. Moments this small change their size as they turn, which the model leaves out, so the temperatures may be wrong by a factor of two or more.", "The remaining notes are on the crystal's structure and ground state.", "The magnetic order is undecided, since the lowest states are too close to rank with confidence. DFT often gives a metal weak moments that the real one lacks, so this one's may not be real."]}, "run_times": {"this_property": ["r²SCAN single point (16 atoms, 72 k-points, spin-polarised, light settings): 68 s on 4 vCPUs (Intel Xeon).", "r²SCAN single point with exchange couplings (16 atoms, 7×7×7 k-mesh, spin-polarised): 54 min on 16 vCPUs (AMD EPYC).", "UppASD, classical Heisenberg Monte Carlo temperature scan with the model's ground state (4 spins and 334 couplings per cell, supercells of some thousands of spins): 35 s on 16 vCPUs (AMD EPYC).", "Together these used 15 vCPU-hours."]}}